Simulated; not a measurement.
{"formula": "Sc8P3S4", "space_group": "C2/m", "property": "relaxed structure and formation energy", "method": {"name": "r²SCAN", "program": "dft", "known_error": "On compounds other than oxides and halides in our tests, it missed measured formation enthalpies by 0.06 eV per atom and volumes by 1.6% on average. Its competing phases and elements may have used any of our builds. Put on one zero, their energies agreed within 0.13 meV per atom in nine of ten, but about one magnetic run in fifty ended in another state."}, "notes": ["A learned potential took the relaxation's first steps, and DFT finished it. No distortion of lower symmetry was looked for, except any that an order of spins or orbitals brings, so the crystal may be unstable against one.", "The hull is built from a list of measured and predicted phases of these elements, in the same method. Most of those were relaxed by a learned potential and then loosely by DFT, which in a few left the potential's cell as it was.", "In our tests the cohesive energies of 22 transition metals missed by 0.4 eV per atom on average, and a compound carries its elements' errors in proportion.", "The states at the Fermi level are averaged over about 0.1 eV.", "A label such as Sc1 counts that element's sites, in the structure's order.", "The formation energy is relative to hcp Sc (ferromagnetic in r²SCAN, unlike the real metal; the moments lower that metal by about 40 meV per Sc atom), black P (measured enthalpies usually start from red P or else from white P, which lies higher) and orthorhombic S₈.", "Our list of phases has no other structure of this formula, so none was compared."], "values": {"formation_energy_eV_per_atom": -1.842, "energy_above_hull_meV_per_atom": 16, "cohesive_energy_eV_per_atom": 5.46, "band_gap_eV": 0.0, "states_at_fermi_level_per_eV_per_atom": 0.41, "unenhanced_sommerfeld_coefficient_mJ_per_K2_per_mol_of_atoms": 0.98, "density_g_per_cm3": 3.39, "volume_Å3_per_atom": 18.95, "magnetic_order": "none", "dimensions_of_bonding": 3, "is_polar": false, "nearest_neighbours_Å": {"Sc–P": 2.57, "Sc–S": 2.57}, "neighbours": {"Sc1": "3 P (1 at 2.57 and 2 at 2.61 Å), 3 S (2 at 2.61 and 1 at 2.65 Å) and 12 Sc at 3.64 to 3.73 Å [ScP₃S₃ octahedron]", "Sc2": "3 S (1 at 2.58 and 2 at 2.61 Å), 2 P at 2.61 Å and 12 Sc at 3.64 to 3.74 Å", "Sc3": "3 P (1 at 2.59 and 2 at 2.61 Å), 2 S at 2.60 and 2.63 Å and 12 Sc at 3.62 to 3.75 Å", "Sc4": "4 S (1 at 2.57, 2 at 2.61 and 1 at 2.63 Å), 1 P at 2.58 Å and 12 Sc at 3.62 to 3.75 Å", "P1": "6 Sc (2 at 2.57, 2 at 2.58 and 2 at 2.59 Å)", "P2": "6 Sc at 2.61 Å", "S1": "6 Sc (4 at 2.63 and 2 at 2.65 Å)", "S2": "6 Sc (2 at 2.57, 2 at 2.58 and 2 at 2.60 Å)", "S3": "6 Sc at 2.61 Å"}, "lowest_mixture_of_other_formulas": [{"formula": "Sc2PS", "space_group": "R-3m", "share_of_atoms": 0.533, "formation_energy_eV_per_atom": -1.966, "structure_is_by_analogy": true}, {"formula": "Sc3PS2", "space_group": "Immm", "share_of_atoms": 0.4, "formation_energy_eV_per_atom": -2.025, "structure_is_from": "Alexandria"}, {"formula": "Sc", "share_of_atoms": 0.067}], "energy_above_that_mixture_meV_per_atom": 16}, "structure": {"cell": {"a": 10.424, "b": 10.439, "c": 7.37, "beta": 134.87}, "sites": [["Sc", "4g", 0, 0.2464, 0], ["Sc", "4h", 0, 0.2528, 0.5], ["Sc", "4i", 0.2491, 0, 0.4965], ["Sc", "4i", 0.2511, 0, 0.0072], ["P", "2a", 0, 0, 0], ["P", "4f", 0.25, 0.25, 0.5], ["S", "2b", 0, 0.5, 0], ["S", "2d", 0, 0.5, 0.5], ["S", "4e", 0.25, 0.25, 0]], "relaxed_in": "r²SCAN", "before_relaxation": {"source": "a calculated one from the Alexandria database", "space_group": "C2/m", "cell": {"a": 10.432, "b": 10.445, "c": 7.378, "beta": 134.9}, "sites": [["Sc", "4g", 0, 0.2467, 0], ["Sc", "4h", 0, 0.2528, 0.5], ["Sc", "4i", 0.2498, 0, 0.4967], ["Sc", "4i", 0.2513, 0, 0.0073], ["P", "2a", 0, 0, 0], ["P", "4f", 0.25, 0.25, 0.5], ["S", "2b", 0, 0.5, 0], ["S", "2d", 0, 0.5, 0.5], ["S", "4e", 0.25, 0.25, 0]]}}, "notes_on_the_results": {"notes": ["Through its 1 to 3 P and 2 to 4 S, each Sc shares edges with 8 to 12 Sc, and corners with 6 to 9 Sc (Sc–P/S–Sc 91 to 180°).", "The relaxed crystal is itself among the listed phases, one from Alexandria.", "No lower state came from starting with parallel spins."]}, "run_times": {"relaxation_and_ground_state": ["The learned potential PET-MAD, first guess at the structure, which DFT may not use (15 atoms): 11 s on 4 vCPUs (AMD EPYC).", "r²SCAN single point, 5 runs (15 atoms): from 11 s (3×3×3 k-mesh, spin-polarised) to 30 s (300 k-points) on 4 vCPUs, summing to 1.7 min.", "r²SCAN relaxation (15 atoms, 5×5×5 k-mesh, 5 steps): 15 s on 16 vCPUs (AMD EPYC).", "r²SCAN single point with band energies (15 atoms, 180 k-points, bands at 239 k-points): 1.9 min on 4 vCPUs (Intel Xeon Platinum 8259CL).", "Together these used 19 vCPU-minutes."]}}